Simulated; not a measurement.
{"formula": "TiS2", "space_group": "R-3m", "property": "point defect", "of": {"defect": "Cr on Ti's site"}, "method": {"name": "r²SCAN+rVV10 supercell at one k-point, searched from several starting structures in PBEsol, corrected for its size, and set against HSE06's band edges", "program": "VASP 6.6.1, with our DFT code for the band edges and the permittivity, and pydefect 0.10.1 for the correction", "known_error": "Twenty-nine levels of Ti to Cu, nearly all in tetrahedral semiconductors, were 0.2 eV from measured ones on average, but both in gaps of over 3.5 eV were 0.8 too high; formation energies were 0.5 eV off for Schottky and Frenkel pairs, nearly all in halides, and a like calculation of neutral oxygen vacancies was 0.8 eV off."}, "notes": ["Charges from +2 to −2 were calculated, in a supercell of 48 atoms whose images lie 10.1 Å apart. There, at one mean-value k-point, away from Γ, VASP relaxed 24 defect structures with PBEsol, and then, with r²SCAN+rVV10, the best at each charge that the defect held. A relaxation stops, often at its first step in the second functional, once it is predicted to gain under 4 meV more in the first or 8 meV in the second, and that gain is counted. One that runs out of steps may have up to 50 meV left. The size correction (after Kumagai and Oba) uses a static permittivity of 6 to 130 by axis.", "Where Cr has a partly filled d or f shell, its levels are less sure, since r²SCAN misplaces such a shell.", "Only the nearest neighbours are listed, so longer bonds may be left out."], "caution": "Some of these results are doubtful; see the notes after them.", "values": {"stable_charges": null, "transition_levels": null, "formation_energy_with_fermi_level_at_valence_band_top_eV": null, "formation_energy_with_fermi_level_in_mid_gap_eV": null}, "structure": {"cell": {"a": 3.41, "c": 18.91}, "sites": [["Ti", "3a", 0, 0, 0], ["S", "6c", 0, 0, 0.4076]], "relaxed_in": "r²SCAN+rVV10", "starting_structure": "a calculated one from the Materials Project"}, "ground_state": {"method": "r²SCAN+rVV10", "program": "our DFT code", "energy_above_hull_meV_per_atom": 27, "magnetic_order": "none"}, "notes_on_the_results": {"notes": ["The band edges are HSE06's, by our DFT code, 0.7 eV apart. Aligned by the mean electrostatic potential, HSE06's valence-band top lies 0.19 eV below r²SCAN+rVV10's, and its conduction-band bottom 0.31 eV above r²SCAN+rVV10's, whose gap is 0.16 eV with the supercell's settings. Unless it is said below, a deep level stays put while those edges move, so its depth changes by that edge's shift.", "The defect's levels aren't settled, since at a charge of −2 a run didn't finish or didn't settle.", "The study goes on without counting those runs of the defect, so none of the numbers below is settled. That leaves no calculated state at a charge of −2, though one there may be stable. It may lie far lower, so any formation energy below may be far too high, and any charge beyond those that were calculated is a guess. As the Fermi level rises through the gap, the defect's charge goes from 0 to −1. (0/−1) isn't settled: at a charge of 0, a further hole may well be held like the one before it, but this method can't show by how much. It isn't known whether the defect can turn positive.", "At a charge of −1, with three unpaired electrons and 90% of the atoms' spin on one Cr, it has 6 S at 2.41 Å, where Ti had 6 S at 2.42 Å.", "Formation energy, not settled: 0.21 eV with the Fermi level in mid-gap (0.54 eV or less at the valence-band top and −0.11 eV at the conduction-band bottom), under the conditions of growth that favour the defect most, with chemical potentials, counted from the elements at 0 K, of −2.38 eV for Cr and −4.11 eV for Ti, in equilibrium with solid TiS₃ from the Materials Project and solid Cr₂S₃ from the Materials Project. Where the energy is below zero, the defect would form until it had moved the Fermi level.", "These further numbers aren't settled. By r²SCAN+rVV10's own states, at +2, +1, 0 and −1, (0/−1) lies 0.35 eV inside the valence band. A carrier in a wide orbital is counted from its band edge there, and moves with it from r²SCAN to HSE06. The energy of so spread a hole depends on the cell. At its one k-point, the perfect crystal's highest filled level lies 0.51 eV below the valence-band top.", "The remaining notes are on the crystal's structure and ground state.", "The crystal's relaxation moved far from the starting structure.", "The crystal lies 27 meV per atom above another structure of this formula, one from the Materials Project in space group P-3m1.", "In r²SCAN+rVV10, a gap as narrow as this crystal's is often half the real one, or less."]}, "run_times": {"this_property": ["Our DFT code, r²SCAN single point, 2 runs (3 atoms): 5 s (196 k-points) and 6 s (722 k-points) on 4 vCPUs (AMD EPYC).", "Our DFT code, r²SCAN single point with band energies, 3 runs (3 atoms, 432 k-points): from 5 s (bands at 8 k-points) to 7 s (bands at 214 k-points) on 4 vCPUs (AMD EPYC), summing to 17 s.", "Our DFT code, HSE06 single point with band energies (3 atoms, 256 k-points, bands at 1 k-point): 15 s on 16 vCPUs (AMD EPYC).", "Our DFT code, HSE06 single point (3 atoms, 256 k-points): 9 s on 16 vCPUs (AMD EPYC).", "Our DFT code, r²SCAN DFPT Γ-point phonons, permittivity and Born charges with their ground state (3 atoms, 722 k-points, 3,136-point k-mesh for the density and further k-points of its own for the field's response): 26 s on 16 vCPUs (AMD EPYC).", "pydefect, finite-size charge corrections, 21 runs: 2 to 4 s each on 4 vCPUs, summing to 71 s.", "Its runs, timed or not, include those on the perfect crystal, and any on an element, but not those behind its hull of competing phases."]}}